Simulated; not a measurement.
{"series": "desorption of a radical, as the reaction changes (crystal: AlN; face: (000-1); cover of the other sites: H; other atom's group: H; at a surface N atom, with one top atom in four uncovered)", "what_changes": "the reaction", "about": "These values are gathered from the members' own records, and the series may have further members that aren't given here. A pair of members is compared in the methods that have both. The methods disagree on it if two put it in opposite orders, each by more than any stated margin, and it's otherwise too close to tell if one is within that margin. Signs are counted likewise. A percentage is null where the mean size is within the margin. Agreement between methods doesn't show that they're right.", "quantities": [{"quantity": "the desorption energy, in eV", "methods_and_checks": ["Plane-wave PAW DFT on slabs in the DFT code, with no zero-point terms. A learned potential proposed the structures, r²SCAN+rVV10 converged them, and any other method is a single point on those. Too few measurements were found to check this sort of step. Against the measured barrier to methyl's desorption from GaAs(001), whose face and coverage needn't be ours, r²SCAN+rVV10 was 0.37 eV too low (19% of its size). On the same structures the error was 0.26 eV (13%) in HSE06-D3(BJ), 0.36 eV (18%) in rev-vdW-DF2, 0.74 eV (38%) in RPBE. RPBE has no dispersion term, so can put a state that dispersion binds, as it does a large adsorbed molecule, far too high. The methods' agreement is therefore also counted without it."], "members": [{"member": "C₂H₅* → C₂H₅(g)", "r²SCAN+rVV10": 3.49, "HSE06-D3(BJ)": 3.84, "rev-vdW-DF2": 3.65, "RPBE": 2.85}, {"member": "H* → H(g)", "r²SCAN+rVV10": 4.73, "HSE06-D3(BJ)": 4.85, "rev-vdW-DF2": 4.78, "RPBE": 4.53}], "agreement": {"margin": 0.03, "all methods but RPBE": {"on_each_member's_sign": {"agree": 2, "disagree": 0}, "on_each_pair's_order": {"agree": 1, "disagree": 0}}, "all methods": {"on_each_member's_sign": {"agree": 2, "disagree": 0}, "on_each_pair's_order": {"agree": 1, "disagree": 0}}, "HSE06-D3(BJ) against r²SCAN+rVV10": {"on_each_member's_sign": {"agree": 2, "disagree": 0}, "on_each_pair's_order": {"agree": 1, "disagree": 0}, "mean_difference": 0.235, "mean_absolute_difference_as_percent_of_the_mean_size": 5.7, "mean_absolute_difference_in_changes_between_members_as_percent_of_their_mean_size": 18.5}, "rev-vdW-DF2 against r²SCAN+rVV10": {"on_each_member's_sign": {"agree": 2, "disagree": 0}, "on_each_pair's_order": {"agree": 1, "disagree": 0}, "mean_difference": 0.105, "mean_absolute_difference_as_percent_of_the_mean_size": 2.6, "mean_absolute_difference_in_changes_between_members_as_percent_of_their_mean_size": 8.9}, "RPBE against r²SCAN+rVV10": {"on_each_member's_sign": {"agree": 2, "disagree": 0}, "on_each_pair's_order": {"agree": 1, "disagree": 0}, "mean_difference": -0.42, "mean_absolute_difference_as_percent_of_the_mean_size": 10.2, "mean_absolute_difference_in_changes_between_members_as_percent_of_their_mean_size": 35.5}}}]}